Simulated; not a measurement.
{"formula": "PbS", "space_group": "Fm-3m", "property": "point defect", "of": {"defect": "S on Pb's site"}, "method": {"name": "r²SCAN+rVV10 supercell at one k-point, searched from several starting structures in PBEsol, corrected for its size, and set against HSE06's band edges, with the energies of the states that are stable or nearly so from a larger supercell of 128 atoms", "program": "VASP 6.6.1, with our DFT code for the band edges and the permittivity, and pydefect 0.10.1 for the correction", "known_error": "This sort of defect wasn't checked systematically, but donors' levels deeper than 0.1 eV were 0.4 eV from measured ones on average, and anion vacancies' 0.6 eV; formation energies were 0.5 eV off for Schottky and Frenkel pairs, nearly all in halides, and a like calculation of neutral oxygen vacancies was 0.8 eV off; those tests had no larger supercell."}, "notes": ["Charges from +2 to 0 were calculated, in a supercell of 54 atoms whose images lie 12.6 Å apart. There, at one mean-value k-point, away from Γ, VASP relaxed eight defect structures with PBEsol, and then, with r²SCAN+rVV10, the best at each charge that the defect held. A relaxation stops, often at its first step in the second functional, once it is predicted to gain under 4 meV more in the first or 8 meV in the second, and that gain is counted. One that runs out of steps may have up to 50 meV left. The size correction (after Kumagai and Oba) uses a static permittivity of over 200.", "The remaining notes are on the crystal's structure and ground state.", "The ground state's two gaps alone don't show whether spin–orbit coupling has inverted the bands.", "Without spin–orbit coupling, the gap in r²SCAN+rVV10 of a compound of Pb, Bi or Po can be far wider than the real one, as it is in PbTe and Bi₂Te₃.", "With spin–orbit coupling a gap in r²SCAN+rVV10 is usually too narrow, unless the bands are inverted, so it needn't be nearer the real one than the gap without."], "caution": "Some of these results are doubtful; see the notes after them.", "values": {"host_band_gap_eV": 0.81, "stable_charges": [0], "further_charges_may_be_stable": true, "transition_levels": [], "formation_energy_with_fermi_level_at_valence_band_top_eV": {"+2": 1.83, "+1": 1.49, "0": 1.36}, "formation_energy_with_fermi_level_in_mid_gap_eV": 1.36, "growth_for_these_energies": {"favours_the_defect": "most", "chemical_potentials_from_elements_at_0_K_eV": {"S": 0.0, "Pb": -1.34}, "in_equilibrium_with": ["elemental S"]}, "opposite_growth": {"chemical_potentials_from_elements_at_0_K_eV": {"S": -1.34, "Pb": 0.0}, "in_equilibrium_with": ["elemental Pb"], "adds_to_formation_energy_eV": 2.68}}, "structure": {"cell": {"a": 5.941}, "sites": [["Pb", "4a", 0, 0, 0], ["S", "4b", 0.5, 0.5, 0.5]], "relaxed_in": "r²SCAN+rVV10", "starting_structure": "a measured one from the Crystallography Open Database"}, "ground_state": {"method": "r²SCAN+rVV10", "program": "our DFT code", "energy_above_hull_meV_per_atom": 0, "magnetic_order": "none"}, "notes_on_the_results": {"notes": ["Aligned by the mean electrostatic potential, HSE06's valence-band top lies 0.16 eV below r²SCAN+rVV10's, and its conduction-band bottom 0.06 eV above r²SCAN+rVV10's, whose gap is 0.59 eV with the supercell's settings. These values leave out spin–orbit coupling, which narrows the ground state's gap by 0.48 eV. Unless it is said below, a deep level stays put while those edges move, so its depth changes by that edge's shift.", "With r²SCAN+rVV10, VASP also relaxed the states that are stable or nearly so in a larger supercell, of 128 atoms whose images lie 16.8 Å apart, and corrected them likewise. That changed their energies by +0.47 eV at +2, +0.34 eV at +1 and +0.27 eV at 0. The results include those changes, while the structures and any other state's energy are the first cell's. Counting from the valence-band top, the first cell alone gave no level in the gap. A still larger cell might move the formation energy by up to as much again, either way.", "The defect is neutral at every Fermi level, with no level in the gap. No positive state was found to be stable in the gap (though the crossing (+1/0) lies only 0.13 eV inside the valence band).", "At a charge of 0, it has 2 S at 2.07 to 2.10 Å, where Pb had 6 S at 2.97 Å, and lies 1.0 Å off the site.", "At a charge of +2 it or the atoms near it can rearrange, but the best such structure that was found misses being stable by 0.47 eV where it comes nearest: it has 3 S at 2.02 to 3.11 Å, where Pb had 6 S at 2.97 Å, and lies 0.8 Å off the site.", "No run was made at a negative charge, since the search stops where PBEsol shows no level of the defect's own for more electrons, so such a state isn't ruled out. Not every starting structure settled in the search for a distortion that traps an electron at a charge of +2, so a lower state at a charge of +1 may have been missed.", "The charge +1 would be stable if its energy weren't taken to move with the valence-band top from r²SCAN to HSE06. In our runs HSE06 gave about two thirds of such defects a positive charge, so any level near that band may be wrong, and +1 may be stable.", "At a charge of +1, where it isn't stable, the last carriers may be the band's own, which only so small a cell holds near the defect. Places off the site weren't searched at a charge of +2, and so small an ion may lie lower at one. Only the nearest neighbours are listed, so longer bonds may be left out."]}, "run_times": {"this_property": ["Our DFT code, r²SCAN single point, 2 runs (2 atoms): 3 s (6×6×6 k-mesh) and 3 s (9×9×9 k-mesh) on 4 vCPUs.", "Our DFT code, r²SCAN single point with band energies, 3 runs (2 atoms): from 2 s (432 k-points, bands at 12 k-points) to 4 s (7×7×7 k-mesh, bands at 4 k-points) on 4 vCPUs (AMD EPYC), summing to 10 s.", "Our DFT code, HSE06 single point with band energies (2 atoms, 7×7×7 k-mesh, bands at 1 k-point): 10 s on 16 vCPUs (AMD EPYC).", "Our DFT code, r²SCAN DFPT Γ-point phonons, permittivity and Born charges with their ground state (2 atoms, 9×9×9 k-mesh, 9×9×9 k-mesh for the density and further k-points of its own for the field's response): 24 s on 4 vCPUs (AMD EPYC).", "Our DFT code, r²SCAN DFPT Γ-point phonons with their ground state (2 atoms, 14×14×14 k-mesh): 8 s on 16 vCPUs (AMD EPYC).", "pydefect, finite-size charge corrections, 8 runs: 2 s each on 4 vCPUs (AMD EPYC), summing to 16 s.", "Its runs, timed or not, include those on the perfect crystal, and any on an element, but not those behind its hull of competing phases."]}}